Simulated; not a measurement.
{"formula": "LaYPd2In4", "space_group": "Amm2", "property": "Bader charges", "method": {"name": "r²SCAN, with Bader's analysis of the density", "program": "our DFT code", "known_error": "In our tests on over 100 crystals, our DFT code's and VASP's mean charges of an element differed by 0.01 e in the median, and by about 0.3 e at most, in perchlorates, where our DFT code's match a calculation with all the electrons."}, "notes": ["Sites are numbered by element in the order of the structure's list, and are given only where an element's atoms differ by 0.05 e or more.", "A Bader charge is not an oxidation state: in a salt it's usually smaller, and in an alloy it also counts how the atoms share the space.", "Our own script averages the atoms' charges, and gives any maximum of the density on a bond between two like atoms of a non-metal or metalloid to those atoms.", "Electrons between the atoms, as in an electride, count as an atom's unless the density has a maximum there."], "values": {"mean_charges_e": {"La": 1.43, "Y": 1.65, "Pd": -1.17, "In": -0.18}, "charges_of_unlike_sites_e": {"Pd1": -1.09, "Pd2": -1.26, "In1": -0.21, "In2": -0.15}, "mean_basin_volumes_Å3": {"La": 22.9, "Y": 17.6, "Pd": 23.5, "In": 24.0}}, "structure": {"cell": {"a": 7.476, "b": 4.601, "c": 10.672}, "sites": [["La", "2a", 0, 0, 0], ["Y", "2b", 0.5, 0, 0.1509], ["Pd", "2a", 0, 0, 0.2814], ["Pd", "2b", 0.5, 0, 0.8685], ["In", "4c", 0.2048, 0, 0.712], ["In", "4c", 0.3044, 0, 0.4345]], "relaxed_in": "r²SCAN", "starting_structure": "a calculated one from the Open Quantum Materials Database"}, "ground_state": {"method": "r²SCAN", "program": "our DFT code", "energy_above_hull_meV_per_atom": 15, "magnetic_order": "none"}, "run_times": {"this_property": ["Our DFT code, r²SCAN single point with Bader charges (8 atoms, 540 k-points): 52 s on 4 vCPUs (AMD EPYC)."]}}